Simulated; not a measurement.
{"formula": "Mg4Ni3Cu", "space_group": "P4/mmm", "property": "plasma frequency and Fermi velocity", "method": {"name": "r²SCAN", "program": "The DFT code and BoltzTraP2 26.3.1", "known_error": "In our tests on 28 metals, its plasma frequencies missed the measured ones by 13% in the median and were mostly too high, most of all in the magnets Fe and FeSn, at 1.7 and 2.6 times the measured."}, "notes": ["BoltzTraP2 interpolated the bands from 2783 irreducible k-points. The sums over the Fermi surface are at 300 K, without spin–orbit coupling. The plasma frequency is Drude's, unscreened. All electrons are taken to have one mean free path λ, which isn't calculated. Correlations that make electrons heavier are left out.", "These are the figures of the magnetic order that is given, and can change much with that order."], "caution": "The crystal's structure or ground state is in some doubt; see the notes after the results.", "values": {"plasma_frequency_eV": 5.92, "rms_fermi_velocity_1e5_m_per_s": 6.78, "resistivity_times_mean_free_path_1e-16_ohm_m2": 10.6, "lowest_plasma_frequency_eV": 5.52, "highest_plasma_frequency_eV": 6.11, "resistivity_times_mean_free_path_along_best_axis_1e-16_ohm_m2": 9.82, "resistivity_times_mean_free_path_along_worst_axis_1e-16_ohm_m2": 12.8, "spin_polarisation_of_current_percent": 48}, "structure": {"cell": {"a": 4.315, "c": 6.057}, "sites": [["Mg", "4i", 0, 0.5, 0.2462], ["Ni", "1a", 0, 0, 0], ["Ni", "1b", 0, 0, 0.5], ["Ni", "1c", 0.5, 0.5, 0], ["Cu", "1d", 0.5, 0.5, 0.5]], "relaxed_in": "r²SCAN", "starting_structure": "a calculated one from the Alexandria database"}, "ground_state": {"method": "r²SCAN", "program": "dft", "energy_above_hull_meV_per_atom": 64, "magnetic_order": "ferromagnetic"}, "notes_on_the_results": {"notes": ["The plasma frequency is 6.11 eV in the ab plane and 5.52 along c, with a root mean square of 5.92.", "The resistivity times λ is 9.82 × 10⁻¹⁶ Ω m² in the ab plane and 12.8 along c, with a harmonic mean of 10.6.", "The mean plasma frequency is 5.09 eV for the majority spin and 3.02 eV for the minority spin, which add in squares. In these sums the two spins have 0.19 and 0.22 states per eV and atom, with root-mean-square velocities of 8.52 and 4.75 × 10⁵ m/s. With one relaxation time, the current's spin polarisation is 48%, in favour of the majority spin.", "The remaining notes are on the crystal's structure and ground state.", "DFT often gives a metal weak moments that the real one lacks, so this one's may not be real."]}, "run_times": {"this_property": ["r²SCAN single point with band energies, 13 runs (8 atoms, 768 k-points, spin-polarised): from 12 s (bands at 75 k-points) to 37 s (bands at 528 k-points) on 16 vCPUs (Intel Xeon), summing to 4.6 min.", "BoltzTraP2, band interpolation and Boltzmann transport, 5 runs (8 atoms, 13 bands): from 21 s (75 irreducible k-points) to 79 s (2,783 irreducible k-points) on 4 vCPUs (Intel Xeon), summing to 3.1 min.", "Together these used 86 vCPU-minutes."]}}